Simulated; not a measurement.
{"formula": "KPr(SeO4)2", "space_group": "P2_1/c", "property": "relaxed structure and formation energy", "method": {"name": "r²SCAN", "program": "our DFT code", "known_error": "On compounds of trivalent lanthanides with 4f in the core in our tests, it missed measured volumes by 1.5% and five formation enthalpies by 0.1 eV per atom on average. Its competing phases and elements may have used any of our builds. Put on one zero, their energies agreed within 0.13 meV per atom in nine of ten, but about one magnetic run in fifty ended in another state."}, "notes": ["A learned potential took the relaxation's first steps, and DFT finished it. No distortion of lower symmetry was looked for, except any that an order of spins or orbitals brings, so the crystal may be unstable against one.", "The hull is built from a list of measured and predicted phases of these elements, in the same method. Most of those were relaxed by a learned potential and then loosely by DFT, which in a few left the potential's cell as it was.", "A label such as Se1 counts that element's sites, in the structure's order.", "The formation energy is relative to bcc K, double hcp Pr, trigonal Se and O₂ molecules.", "Our list of phases has no other structure of this formula, so none was compared.", "Pr is calculated as trivalent, with its 4f electrons held in the core, so their moment and levels are left out. Its PAW file is pslibrary's, regenerated with an added f projector that was set by agreement with VASP.", "Holding 4f in the core leaves false steps in formation energy from one lanthanide to the next. In our tests against measurement, and relative to La₂O₃, the sesquioxides in plain r²SCAN are bound too weakly by 0.4 eV for each Pr, 0.25 for Nd and 0.1 for Sm, and too strongly by up to 0.1 for Tb to Er and 0.2 for Tm. Gd's and Lu's, with 4f in the valence, are 0.15 and 0.2 too weak on that scale. The steps are smaller in alloys. The energy above the hull mostly cancels these steps. A frozen 4f shell overstates the lanthanides' contraction. In our r²SCAN tests against measured cells, insulators' volumes were typically 2% too large with Pr or Nd and 1 to 2% too small with Dy to Tm, against 0.5% too large with Y, La or Lu. Pr's filled 4f level can really lie above the anions' bands, and narrow the gap greatly. Pr₂O₃'s measured optical gap is 3.9 eV (quoted by Boust et al., arXiv:2110.00400), while in our test HSE06 gave 5.3 with Pr's 4f shell frozen.", "The gap in r²SCAN is usually too narrow, unless a real 4f level lies inside it."], "structure": {"cell": {"a": 8.755, "b": 7.396, "c": 11.131, "beta": 91.66}, "sites": [["K", "4e", 0.066, 0.1439, 0.3414], ["Pr", "4e", 0.4421, 0.6662, 0.652], ["Se", "4e", 0.2162, 0.6581, 0.4102], ["Se", "4e", 0.3075, 0.1636, 0.6078], ["O", "4e", 0.0871, 0.5166, 0.3646], ["O", "4e", 0.1238, 0.1465, 0.6027], ["O", "4e", 0.1916, 0.7463, 0.0423], ["O", "4e", 0.2468, 0.6839, 0.8088], ["O", "4e", 0.3608, 0.1601, 0.1937], ["O", "4e", 0.3813, 0.5521, 0.443], ["O", "4e", 0.3749, 0.168, 0.4721], ["O", "4e", 0.3969, 0.5001, 0.1859]], "relaxed_in": "r²SCAN", "before_relaxation": {"source": "a measured one from the Crystallography Open Database", "space_group": "P2_1/c", "cell": {"a": 8.823, "b": 7.371, "c": 11.139, "beta": 91.33}, "sites": [["K", "4e", 0.0651, 0.145, 0.3418], ["Pr", "4e", 0.4431, 0.6667, 0.6519], ["Se", "4e", 0.2204, 0.6587, 0.411], ["Se", "4e", 0.311, 0.1637, 0.6082], ["O", "4e", 0.0893, 0.5197, 0.3664], ["O", "4e", 0.1292, 0.1484, 0.6038], ["O", "4e", 0.1971, 0.7423, 0.0426], ["O", "4e", 0.2533, 0.6847, 0.8098], ["O", "4e", 0.3635, 0.1586, 0.1925], ["O", "4e", 0.3804, 0.5483, 0.4436], ["O", "4e", 0.3808, 0.1693, 0.4738], ["O", "4e", 0.3972, 0.5008, 0.1868]]}}, "values": {"formation_energy_eV_per_atom": -1.701, "energy_above_hull_meV_per_atom": 0, "band_gap_eV": 4.56, "gap_is_direct": true, "least_direct_gap_eV": 4.56, "density_g_per_cm3": 4.3, "volume_Å3_per_atom": 15.01, "magnetic_order_without_4f_moments": "none", "dimensions_of_bonding": 3, "is_polar": false, "nearest_neighbours_Å": {"Se–O": 1.61, "Pr–O": 2.47, "K–O": 2.74}, "neighbours": {"K": "10 O at 2.74 to 3.41 Å [1 more O at 3.79 Å]", "Pr": "9 O at 2.47 to 2.72 Å", "Se1 and Se2": "4 O at 1.61 to 1.68 Å [SeO₄ tetrahedron, angles 98 to 117°]", "O1": "1 Se at 1.61 Å and 2 K at 2.77 and 2.79 Å", "O2": "1 Se at 1.61 Å and 3 K (1 at 2.80, 1 at 2.94 and 1 at 3.13 Å)", "O3 and O7": "1 Se at 1.64 to 1.65 Å, 1 Pr at 2.47 to 2.56 Å and 1 K at 2.74 to 3.04 Å", "O4": "1 Se at 1.65 Å, 1 Pr at 2.48 Å and 2 K at 2.92 and 3.41 Å", "O5": "1 Se at 1.68 Å, 2 Pr at 2.56 and 2.72 Å and 1 K at 3.10 Å", "O6 and O8": "1 Se at 1.67 to 1.68 Å and 2 Pr at 2.49 to 2.57 Å"}, "shortest_distances_of_other_pairs_Å": {"K–Se": 3.59}, "lowest_mixture_of_other_formulas": [{"formula": "Pr2(SeO4)3", "space_group": "R-3c", "share_of_atoms": 0.708, "formation_energy_eV_per_atom": -1.663, "structure_is_by_analogy": true}, {"formula": "K2SeO4", "space_group": "Pnma", "share_of_atoms": 0.292, "formation_energy_eV_per_atom": -1.55, "structure_is_from": "the Materials Project"}], "energy_above_that_mixture_meV_per_atom": -71}, "measured": ["Measured at an unlisted temperature: a = 8.823 Å, b = 7.371 Å, c = 11.139 Å and β = 91.33° (Kristallografiya 35, 1083, 1990; COD 1535875). The relaxed volume is 0.5% smaller. In the measured cell, the relaxed fractional coordinates put every atom within 0.06 Å of its measured place.", "Measured: volume 15.09 Å³/atom (diffraction)."], "notes_on_the_results": {"notes": ["Through its 9 O, Pr shares edges with 3 Pr and 2 Se, and corners with 5 Se. Through its 4 O, Se1 shares an edge with 1 Pr, and corners with 2 Pr. Through its 4 O, Se2 shares an edge with 1 Pr, and corners with 3 Pr. That count leaves out K.", "The relaxed crystal is itself among the listed phases, one from the Materials Project, and the Materials Project or the COD lists a sample in its space group.", "No moments survive from a start with parallel spins.", "The band gap is direct, at Γ."]}, "run_times": {"relaxation_and_ground_state": ["The learned potential PET-OMat, first guess at the structure, which DFT may not use (48 atoms): 13 s on 4 vCPUs (AMD EPYC).", "Our DFT code, r²SCAN single point, 2 runs (48 atoms): 18 s (18 k-points, spin-polarised) and 21 s (60 k-points) on 16 vCPUs (AMD EPYC).", "Our DFT code, r²SCAN relaxation (48 atoms, 18 k-points, 7 steps): 21 s on 16 vCPUs (AMD EPYC).", "Our DFT code, r²SCAN single point with band energies, 2 runs (48 atoms, 18 k-points): 11 s (bands at 5 k-points) and 40 s (bands at 59 k-points) on 16 vCPUs (AMD EPYC).", "Together these used 30 vCPU-minutes."]}}